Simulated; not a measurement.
{"formula": "CrRuZn", "space_group": "I4mm", "property": "altermagnetism and spin splitting", "method": {"name": "r²SCAN", "program": "dft", "known_error": "Its classing of a given order agreed with a second analysis for all 137 antiferromagnets in our tests, so it is as sure as the calculated order and structure."}, "notes": ["The remaining notes are on the crystal's structure and ground state.", "r²SCAN puts the magnetic metals Cr, Fe and Co too low in energy beside many of their compounds, so one that has been made can seem unstable, most of all where that element is among its competing phases.", "r²SCAN can give a metal moments that are too large, or that the real one lacks, and can choose the wrong order.", "r²SCAN's large moments on Cr made several metals' volumes over 5% too large in our tests."], "values": {"is_altermagnet": false, "largest_spin_moment_within_a_sphere_μB": 2.61}, "structure": {"cell": {"a": 3.046, "c": 8.665}, "sites": [["Cr", "2a", 0, 0, 0], ["Ru", "2a", 0, 0, 0.3431], ["Zn", "2a", 0, 0, 0.6724]], "relaxed_in": "r²SCAN", "starting_structure": "a calculated one from the Alexandria database"}, "ground_state": {"method": "r²SCAN", "program": "dft", "energy_above_hull_meV_per_atom": 68, "magnetic_order": "antiferromagnetic"}, "notes_on_the_results": {"notes": ["In the calculated order, spins are parallel out to 4.31 Å, and opposed in all of the Cr–Cr pairs at 4.84 Å and in none at 6.09 Å. The real crystal's pattern can be another.", "It isn't an altermagnet, since a translation takes one spin's atoms to the other's, which makes the two spins' bands the same at every k-point. None of the orders that were searched is one."]}}